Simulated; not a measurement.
{"formula": "Li8YO6", "space_group": "R-3", "property": "relaxed structure and formation energy", "method": {"name": "r²SCAN", "program": "dft", "known_error": "On oxides and halides in our tests, it missed measured formation enthalpies by 0.07 eV per atom and volumes by 1% on average. Its competing phases and elements may have used any of our builds. Put on one zero, their energies agreed within 0.13 meV per atom in nine of ten, but about one magnetic run in fifty ended in another state."}, "notes": ["A learned potential took the relaxation's first steps, and DFT finished it. No distortion of lower symmetry was looked for, except any that an order of spins or orbitals brings, so the crystal may be unstable against one.", "The hull is built from a list of measured and predicted phases of these elements, in the same method. Most of those were relaxed by a learned potential and then loosely by DFT, which in a few left the potential's cell as it was.", "In our tests the cohesive energies of 22 transition metals missed by 0.4 eV per atom on average, and a compound carries its elements' errors in proportion.", "The states at the Fermi level are averaged over about 0.1 eV.", "A label such as Li1 counts that element's sites, in the structure's order.", "The formation energy is relative to bcc Li, hcp Y (ferromagnetic in r²SCAN, unlike the real metal; the moments lower that metal by about 40 meV per Y atom) and O₂ molecules.", "Our list of phases has no other structure of this formula, so none was compared."], "caution": "Some of these results are doubtful; see the notes after them.", "structure": {"cell": {"a": 5.554, "c": 15.957}, "sites": [["Li", "6c", 0, 0, 0.3543], ["Li", "18f", 0.0162, 0.3126, 0.2103], ["Y", "3a", 0, 0, 0], ["O", "18f", 0.0041, 0.3536, 0.7526]], "relaxed_in": "r²SCAN", "before_relaxation": {"source": "a calculated one from the Open Quantum Materials Database", "space_group": "R-3", "cell": {"a": 5.566, "c": 15.915}, "sites": [["Li", "6c", 0, 0, 0.3464], ["Li", "18f", 0.0162, 0.3169, 0.2104], ["Y", "3a", 0, 0, 0], ["O", "18f", 0.0039, 0.3485, 0.7517]]}}, "values": {"formation_energy_eV_per_atom": -2.155, "energy_above_hull_meV_per_atom": 85, "cohesive_energy_eV_per_atom": 4.41, "band_gap_eV": 0.0, "states_at_fermi_level_per_eV_per_atom": 0.52, "unenhanced_sommerfeld_coefficient_mJ_per_K2_per_mol_of_atoms": 1.22, "density_g_per_cm3": 2.81, "volume_Å3_per_atom": 9.47, "magnetic_order": "ferromagnetic", "kind_of_order_is_decided_in_this_method": true, "net_moment_μB_per_formula_unit": 1.0, "dimensions_of_bonding": 3, "is_polar": false, "nearest_neighbours_Å": {"Li–O": 1.88, "Y–O": 2.25}, "neighbours": {"Li1": "6 O (3 at 2.09 and 3 at 2.59 Å) and 3 Li at 2.48 Å [LiO₆ octahedron, uneven bonds, angles 81 to 98°]", "Li2": "4 O at 1.88 to 2.00 Å [LiO₄ tetrahedron, angles 102 to 122°]", "Y": "6 O at 2.25 Å [YO₆ octahedron, angles 87 to 93°]", "O": "6 Li (5 at 1.88 to 2.09 and 1 at 2.59 Å) and 1 Y at 2.25 Å"}, "shortest_distances_of_other_pairs_Å": {"Li–Li": 2.32, "Li–Y": 2.8}, "lowest_mixture_of_other_formulas": [{"formula": "Li2O", "space_group": "Fm-3m", "share_of_atoms": 0.6, "formation_energy_eV_per_atom": -1.982, "structure_is_from": "the Materials Project"}, {"formula": "LiYO2", "space_group": "Pnma", "share_of_atoms": 0.267, "formation_energy_eV_per_atom": -3.174, "structure_is_by_analogy": true}, {"formula": "Li2O2", "space_group": "P6_3/mmc", "share_of_atoms": 0.133, "formation_energy_eV_per_atom": -1.528, "structure_is_from": "the Materials Project"}], "energy_above_that_mixture_meV_per_atom": 85}, "notes_on_the_results": {"notes": ["Through its 6 O, Li1 shares edges with 9 Li and 3 Y, and corners with 12 Li (Li–O–Li 121 to 164°). Through its 4 O, Li2 shares edges with 5 Li and 1 Y, and corners with 10 Li (Li–O–Li 99 to 164°) and 2 Y. Through its 6 O, Y shares edges with 12 Li, and corners with 12 Li.", "The relaxed crystal is itself among the listed phases, one built by analogy with a form of Li₈CeO₆.", "DFT often gives a metal weak moments that the real one lacks, so this one's may not be real.", "Its Fermi level lies about 0.3 eV below a gap of about 6.0 eV, with 1 hole between them for every 15 atoms. The crystal's carriers and moments are those of holes in its anions' p bands. A functional without exact exchange spreads such holes too far, and so can a hybrid on the same symmetric structure. A real crystal would probably trap them, on single anions or in bonds between two, and not be a magnetic metal."]}, "run_times": {"relaxation_and_ground_state": ["The learned potential PET-MAD, first guess at the structure, which DFT may not use (15 atoms): 11 s on 4 vCPUs (AMD EPYC).", "r²SCAN single point, 2 runs (15 atoms): 10 s (245 k-points, light settings) and 13 s (4×4×4 k-mesh, spin-polarised) on 4 vCPUs (Intel Xeon).", "r²SCAN single point, 11 runs: from 8 s (15 atoms, 320 k-points, spin-polarised, light settings) to 44 s (30 atoms, 160 k-points, spin-polarised, light settings) on 16 vCPUs (Intel Xeon), summing to 3.5 min.", "r²SCAN relaxation (15 atoms, 320 k-points, spin-polarised, 6 steps): 16 s on 16 vCPUs (Intel Xeon).", "r²SCAN single point with band energies, 2 runs (15 atoms, 9×9×9 k-mesh, spin-polarised): 11 s (bands at 3 k-points) and 22 s (bands at 294 k-points) on 16 vCPUs (Intel Xeon).", "Together these used 71 vCPU-minutes."]}}